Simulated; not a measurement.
{"formula": "V5CoPt4", "space_group": "P4/mmm", "property": "magnetic moments under pressure", "method": {"name": "r²SCAN, from cells of slightly less and more volume with the shape and atoms relaxed, at 0 K", "program": "dft", "known_error": "In our tests of r²SCAN on three strongly magnetic metals, the net moment's fall with pressure was within 12% of the measured one in two of them, but three times too small in YFe₂, and in 29 crystals whose d ln m/d ln V was 1 or more, another meta-GGA found no magnetic order in half, and typically differed by a factor of two in the rest."}, "notes": ["The values leave out spin–orbit coupling.", "The remaining notes are on the crystal's structure and ground state.", "r²SCAN puts the magnetic metals Cr, Fe and Co too low in energy beside many of their compounds, so one that has been made can seem unstable, most of all where that element is among its competing phases.", "r²SCAN can give a metal moments that are too large, or that the real one lacks, and can choose the wrong order."], "values": {"log_moment_slope_with_log_volume": 5.0, "hydrostatic_bulk_modulus_GPa": 209}, "structure": {"cell": {"a": 2.699, "c": 18.881}, "sites": [["V", "1a", 0, 0, 0], ["V", "2g", 0, 0, 0.2058], ["V", "2g", 0, 0, 0.4121], ["Co", "1d", 0.5, 0.5, 0.5], ["Pt", "2h", 0.5, 0.5, 0.103], ["Pt", "2h", 0.5, 0.5, 0.3078]], "relaxed_in": "r²SCAN", "starting_structure": "a calculated one from the Alexandria database"}, "ground_state": {"method": "r²SCAN", "program": "dft", "energy_above_hull_meV_per_atom": 58, "magnetic_order": "antiferromagnetic"}, "notes_on_the_results": {"notes": ["With 2% less and more volume (steps of 0.02 in ln V), and the shape and atoms relaxed, in the same magnetic order, the pressure changes by +4.40 and −3.94 GPa, which is a bulk modulus of 209 GPa. Each 1% of volume changes a by 0.37% and c by 0.25%.", "The integral of the spin density's size, which is 0.69 μB per atom, changes by −10.22% when squeezed and by +9.76% when stretched, so d ln m/d ln V is 5.00."]}, "run_times": {"this_property": ["r²SCAN relaxation in a fixed cell, 6 runs (20 atoms, 324 k-points, spin-polarised): from 42 s to 2.0 min (both of those: 3 steps) on 16 vCPUs, summing to 7.5 min."]}}